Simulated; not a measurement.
{"material": "amorphous Sb₁₉Ge₁₆S₄₃Te₂₂", "nominal_atomic_percent": {"Ge": 16.0, "S": 43.0, "Sb": 19.0, "Te": 22.0}, "how_its_cells_were_made": "A learned potential (a NEP) cooled 6 melts of about 100 atoms (starting temperature 1200 K) at 0.7 K/ps, under 0.3 GPa, and another, PET-MAD, annealed them. VASP, in r²SCAN+rVV10 without spin, then relaxed each glass's atoms and volume at 0 K. The melts were cooled under a load, which was chosen to bring six trial glasses near their measured densities. So fast a quench leaves more disorder than a real glass has, and the composition may really crystallise or unmix.", "cell": "Number 4 of 6. One cell's values scatter about the glass's.", "atoms_in_the_cell": {"Ge": 16, "S": 44, "Sb": 20, "Te": 22}, "structure": {"method": "A learned potential's quench, last relaxed in r²SCAN+rVV10 by our DFT code.", "cubic_cell_side_angstrom": 14.58, "positions_angstrom": {"Ge": [[9.83, 11.99, 2.03], [5.65, 11.44, 12.74], [10.47, 3.63, 12.39], [2.05, 9.79, 1.47], [0.01, 5.01, 10.63], [5.73, 6.41, 2.95], [3.15, 13.24, 2.79], [3.51, 8.95, 8.52], [0.48, 10.74, 9.47], [6.3, 9.13, 9.47], [12.48, 6.9, 12.73], [13.61, 5.46, 7.27], [11.89, 10.11, 11.29], [12.13, 5.63, 4.7], [1.55, 14.49, 0.1], [3.61, 4.42, 11.58]], "S": [[10.48, 4.94, 3.41], [7.97, 8.72, 8.11], [11.04, 9.02, 9.56], [4.41, 2.86, 1.26], [5.83, 8.57, 3.54], [14.12, 6.7, 14.2], [11.48, 5.96, 6.82], [13.83, 10.68, 7.66], [1.0, 13.27, 1.87], [3.35, 8.74, 6.34], [3.8, 11.11, 1.82], [12.99, 7.36, 3.6], [0.14, 7.33, 7.55], [14.06, 4.53, 5.22], [1.54, 12.67, 9.42], [2.82, 7.95, 0.49], [5.15, 3.8, 10.11], [4.85, 5.67, 12.93], [4.88, 7.39, 9.4], [14.06, 10.54, 11.47], [8.26, 11.88, 3.6], [13.24, 6.81, 10.61], [0.5, 10.38, 0.02], [0.65, 13.7, 12.8], [14.26, 3.88, 8.7], [14.12, 3.78, 12.38], [10.67, 13.95, 1.54], [12.9, 2.27, 2.71], [10.99, 2.13, 5.69], [0.73, 1.93, 0.57], [6.68, 5.12, 4.51], [11.2, 3.27, 10.32], [3.74, 14.09, 14.36], [2.08, 5.86, 10.8], [2.84, 2.63, 12.6], [10.79, 12.0, 11.27], [8.71, 11.6, 14.56], [11.52, 8.91, 13.13], [4.88, 10.71, 8.74], [11.51, 1.99, 13.51], [10.62, 5.71, 13.2], [3.55, 11.03, 12.33], [1.78, 8.96, 9.84], [10.27, 11.21, 6.84]], "Sb": [[10.53, 2.46, 3.29], [9.0, 14.09, 14.02], [2.37, 3.72, 0.19], [11.84, 9.31, 4.62], [14.47, 13.09, 7.03], [3.92, 3.43, 4.38], [2.78, 13.48, 11.55], [5.76, 13.74, 5.33], [6.4, 2.41, 7.46], [1.76, 6.97, 5.7], [7.92, 8.82, 2.2], [9.43, 10.84, 9.41], [6.74, 5.3, 11.29], [1.15, 8.4, 13.27], [13.66, 1.62, 4.94], [10.58, 14.18, 6.15], [12.92, 1.84, 11.42], [5.31, 1.42, 13.98], [5.92, 6.29, 6.59], [8.16, 10.46, 5.88]], "Te": [[3.19, 5.79, 2.92], [4.12, 14.43, 7.57], [7.96, 3.12, 12.6], [7.32, 9.53, 11.81], [6.99, 13.09, 7.92], [6.63, 13.67, 11.91], [3.44, 4.72, 6.97], [12.24, 14.46, 8.37], [1.89, 1.61, 9.97], [7.22, 0.57, 1.3], [9.26, 8.02, 4.77], [8.44, 0.78, 8.59], [7.93, 4.77, 7.91], [6.21, 11.25, 0.77], [12.91, 13.32, 4.55], [0.92, 9.73, 3.89], [7.36, 6.32, 0.96], [11.56, 10.1, 1.95], [2.24, 11.89, 5.02], [7.11, 1.54, 4.83], [1.73, 1.33, 7.21], [1.94, 1.49, 3.94]]}}, "density": {"method": "The volume that VASP's r²SCAN+rVV10 gave after the learned potential's quench.", "known_error": "It was about 4% under the measured density in 32 chalcogenide glasses and films.", "g_per_cm3": 4.19}, "thermal_conductivity": {"method": "Calculated by the harmonic theory of Allen and Feldman, in r²SCAN+rVV10 without spin, by our plane-wave PAW DFT code. That relaxed the cell's atoms again at its volume, to 0.003 eV/Å, and found its force constants by perturbation theory, at 300 eV and Γ. They were interpolated to 4×4×4 wavevectors, with the long-ranged forces of the Born charges. A mode's diffusivity sums its couplings to the others by the heat flux, and we gave that sum's delta function a Gaussian's standard deviation of 0.44 meV, which is four spacings of the lower half of the modes. The modes have Bose–Einstein statistics, and the structure is frozen at every temperature. Anharmonicity, the long free paths of sound waves, any electrons' heat and a film's interfaces are left out.", "known_error": "It usually reads low, and it failed its check on changes. For about 35 chalcogenide glasses and films at room temperature, it gave a median of about 0.75 of the measured value, and 0.6 to 1.15 for eight in ten. Most bulk selenides read about 0.7, as did Ge₂Sb₂Te₅, the best-measured film, while one laboratory's films and two Te-rich glasses mostly read high. It followed the changes among bulk Ge–Ga–Se glasses, but among like tellurides it did worse than assuming none. Other temperatures are unchecked, and many such glasses soften or crystallise below 600 K.", "at_300_k_w_per_m_k": 0.154, "along_x_y_and_z_at_300_k_w_per_m_k": [0.16, 0.154, 0.147], "by_temperature_w_per_m_k": {"100 K": 0.134, "150 K": 0.145, "200 K": 0.15, "250 K": 0.152, "300 K": 0.154, "400 K": 0.155, "500 K": 0.156, "600 K": 0.157}}, "dielectric_response": {"method": "Perturbation theory in r²SCAN+rVV10 by our DFT code, on one shifted k-point, with the ions' part from the harmonic modes at Γ. One soft mode can dominate that part in a cell.", "known_error": "These weren't checked against measurements, and defect levels in a quenched cell's gap can inflate them. In 99 chalcogenide cells the electronic constant was a median 6% above that of a method in VASP, and the static one 9%. In this cell, the program warned that the k-points may be too few for this response.", "electronic_dielectric_constant": 8.93, "static_dielectric_constant": 22.6, "mean_born_charges_e": {"Ge": 2.73, "S": -1.87, "Sb": 3.15, "Te": -1.1}}, "run_times": ["r²SCAN+rVV10 relaxation, perturbation theory with a field and Allen–Feldman sums in our DFT code (102 atoms): 836 s on 16 vCPUs (AMD EPYC)."]}